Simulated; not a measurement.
{"formula": "KInCl3", "space_group": "P-3", "property": "effective masses", "method": {"name": "r²SCAN+rVV10 without spin–orbit coupling or phonons, as the bare bands' conductivity masses, averaged over each edge's carriers at 300 K", "program": "The DFT code and BoltzTraP2 26.3.1", "known_error": "We have no test on bands as narrow as its holes', whose masses depend strongly on the functional, and whose real carriers often hop as small polarons, while in our tests the electrons' masses of 12 semiconductors were 8% off HSE06's."}, "notes": ["A carrier's mass is the harmonic mean over directions.", "The distance to the next band is the least at one k-point, among the states within 0.1 eV of the edge.", "The remaining notes are on the crystal's structure and ground state.", "The gap of a halide in r²SCAN+rVV10 is typically 25 to 35% too narrow, by our tests."], "values": {"electron_mass_mₑ": 1.1, "electron_masses_by_direction_mₑ": {"in the ab plane": 1.5, "along c": 0.67}, "electron_density_of_states_mass_mₑ": 1.1, "effective_density_of_conduction_states_at_300_K_per_cm3": 2.8e+19, "conduction_bottom_at": "A", "distance_to_the_next_conduction_band_eV": 0.62, "hole_mass_mₑ": 3.4, "hole_masses_by_direction_mₑ": {"in the ab plane": 3.1, "along c": 4.3}, "hole_density_of_states_mass_mₑ": 3.2, "effective_density_of_valence_states_at_300_K_per_cm3": 1.4e+20, "valence_top_at": "Γ", "distance_to_the_next_valence_band_eV": 0.02}, "structure": {"cell": {"a": 7.993, "c": 10.461}, "sites": [["K", "2c", 0, 0, 0.2441], ["K", "2d", "1/3", "2/3", 0.3738], ["In", "2d", "1/3", "2/3", -0.0007], ["In", "2d", "1/3", "2/3", 0.7413], ["Cl", "6g", 0.0892, 0.3907, 0.1249], ["Cl", "6g", 0.0958, 0.3842, 0.6196]], "relaxed_in": "r²SCAN+rVV10", "starting_structure": "a calculated one from the Open Quantum Materials Database"}, "ground_state": {"method": "r²SCAN+rVV10", "program": "dft", "energy_above_hull_meV_per_atom": 0, "magnetic_order": "none"}, "run_times": {"this_property": ["r²SCAN+rVV10 single point with band energies, 5 runs (20 atoms, 18 k-points): from 9 s (bands at 23 k-points) to 44 s (bands at 320 k-points) on 16 vCPUs (Intel Xeon), summing to 2.5 min.", "BoltzTraP2, band interpolation and Boltzmann transport (20 atoms, 4 bands, 206 irreducible k-points): 3 s on 4 vCPUs (Intel Xeon).", "Together these used 40 vCPU-minutes."]}}